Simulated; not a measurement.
{"formula": "Au2SeS", "space_group": "Cm", "property": "refractive index and optical absorption", "method": {"name": "r²SCAN+rVV10 by independent particles, moved to HSE06's gap, without excitons, local fields, phonons or spin–orbit coupling", "program": "dft", "known_error": "In our tests on 54 crystals with direct gaps over 1.2 eV, it missed the refractive index measured below the gap by 3% on average, while Abbe numbers were about a quarter too high, and absorption near the edge was often only half the measured."}, "notes": ["Local fields would lower the index and the absorption most for light polarised perpendicular to its layers. In our tests on four layered semiconductors, that index less the one within the layers was 0.2 to 0.6 too high, so a large birefringence may be half the real one, and a small one many times too small or of the wrong sign. If p, d or f levels of Au form a band edge, spin–orbit coupling mixes them, which can shrink the spread between polarisations.", "Coordinates of k are in the reciprocal axes of the conventional cell."], "caution": "Some of these results are doubtful; see the notes after them.", "structure": {"cell": {"a": 8.284, "b": 3.59, "c": 6.262, "beta": 104.91}, "sites": [["Au", "2a", 0, 0, 0], ["Au", "2a", 0.4996, 0, 0.4857], ["Se", "2a", 0.1581, 0, 0.7236], ["S", "2a", 0.8529, 0, 0.2667]], "relaxed_in": "r²SCAN+rVV10", "starting_structure": "a calculated one from the Open Quantum Materials Database"}, "values": {"refractive_index_at_long_wavelengths": 3.44, "electronic_permittivity": 12.0, "refractive_index_at_589_nm": 4.84, "refractive_index_at_589_nm_by_polarisation": {"at 34° from a": 3.23, "at 49° from c": 5.05, "along b": 6.25}, "birefringence_at_long_wavelengths": 1.089, "birefringence_at_589_nm": 3.014, "abbe_number": null, "onset_of_direct_absorption_at_1_per_μm_eV": 1.63, "onset_above_band_gap_eV": 1.05, "onset_of_direct_absorption_at_10_per_μm_eV": 1.83, "direct_absorption_at_589_nm_per_μm": 29, "efficiency_of_an_ideal_solar_cell_0.5_μm_thick_by_direct_absorption_percent": 6.4}, "ground_state": {"method": "r²SCAN+rVV10", "program": "dft", "energy_above_hull_meV_per_atom": 4, "magnetic_order": "none"}, "notes_on_the_results": {"notes": ["Every transition is moved up by 0.51 eV, which makes the least direct gap 1.63 eV, as in HSE06. The band gap in HSE06 is 0.57 eV, and without phonons nothing is absorbed between the two.", "The transition across r²SCAN+rVV10's least direct gap, at a point near k = (0.99, 0.28, 0.01), is allowed: its Kane energy 2|p|²/m is 1.94 eV, as a mean over polarisations.", "Some polarisation reaches 1 per μm at 1.63 eV, and at 2.01 eV all of them do, a spread of 0.39 eV. The first polarisation lies at 43° from c and the last at 28° from a, 90° apart.", "Up to 9 eV, the mean ε₂, smoothed, has peaks of 19 at 2.4 eV and 12 at 5.9 eV.", "Light of 589 nm lies above the direct gap, so the index there is the real part of a complex one, which we haven't tested and which can change fast with the wavelength. The mean index doesn't rise from 656 nm to 486, where it is 4.49 and 3.67, so it has no Abbe number.", "The mean indices, the absorption, its onsets and the efficiency are from n and k averaged over the three principal polarisations, whose permittivities are the eigenvalues of the complex tensor. The electronic permittivity is the mean of those eigenvalues in the static limit, and so needn't be the mean index squared. At 589 nm the three polarisations have indices of 3.24, 5.05 and 6.25, and coefficients 4πk/λ of 2.3, 46 and 39 per μm. The onsets that are given for single polarisations are for linear ones, which needn't be these. Where the polarisations differ much, a real film or powder can be far from their mean, depending on its grains' size and orientation.", "Sunlight (AM1.5G) offers 63.6 mA/cm² above the band gap of 0.57 eV, of which a film 500 nm thick on a mirror, with no reflection at its front, absorbs 24.6 by direct transitions. With only the radiative loss of a perfect absorber with that gap, a film's efficiency would be 6.4%. With so indirect a gap a real film also absorbs with a phonon's help, as silicon does, and could be far more efficient.", "Spin–orbit coupling, which is left out, narrows the least direct gap by 0.06 eV, and may move the onsets by as much.", "The onsets share the error of HSE06's gap. In our tests on 27 semiconductors to which it gave under 1 eV, HSE06 missed the measured gap by 0.2 eV on average.", "The remaining notes are on the crystal's structure and ground state.", "In r²SCAN+rVV10, a gap as narrow as this crystal's is often half the real one, or less."]}, "run_times": {"this_property": ["HSE06 single point with band energies (4 atoms, 192 k-points, bands at 7 k-points): 38 s on 16 vCPUs (Intel Xeon).", "r²SCAN+rVV10 single point with independent-particle optics, 2 runs (4 atoms, 400 k-points): 26 s (1 k-point for the optics, 7 empty bands) and 3.9 min (18 empty bands) on 4 vCPUs (AMD EPYC).", "Together these used 27 vCPU-minutes."]}}